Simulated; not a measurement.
{"formula": "CaEuNCl", "space_group": "R3m", "property": "magnetic ground state among collinear orders", "method": {"name": "r²SCAN", "program": "dft", "known_error": "On compounds whose moments are Eu's in our tests, it told rightly whether a magnet has a net moment or is an antiferromagnet in 40 of 65, gave a net moment to 25 of the 51 antiferromagnets, and gave moments to all 6 that have no magnetic order. Its competing phases and elements may have used any of our builds. Put on one zero, their energies agreed within 0.13 meV per atom in nine of ten, but about one magnetic run in fifty ended in another state."}, "notes": ["The moments are spins alone, and a site's is that within a sphere whose radius is about 0.4 of its atom's shortest bond.", "r²SCAN can make the volume of a compound of divalent Eu 5% too small.", "r²SCAN puts europium's filled 4f states too high, so the real gap may be much wider than r²SCAN's."], "caution": "Some of these results are doubtful; see the notes after them.", "structure": {"cell": {"a": 3.69, "c": 20.38}, "sites": [["Ca", "3a", 0, 0, 0], ["Eu", "3a", 0, 0, 0.4598], ["N", "3a", 0, 0, 0.7288], ["Cl", "3a", 0, 0, 0.2362]], "relaxed_in": "r²SCAN", "starting_structure": "a calculated one from the Open Quantum Materials Database"}, "values": {"magnetic_order": "ferromagnetic", "kind_of_order_is_decided_in_this_method": true, "net_moment_μB_per_formula_unit": 7.0, "magnetisation_T": 1.02, "site_moments_μB": {"Eu": 6.65, "N": -0.11}, "list_of_orders": [{"order": "parallel spins", "energy_meV_per_magnetic_atom": 0}, {"order": "spins opposed in none of the Eu–Eu pairs at 3.69 Å, none at 6.39 Å and all at 7.12 Å", "energy_meV_per_magnetic_atom": 1.9}, {"order": "spins opposed in 1/3 of the Eu–Eu pairs at 3.69 Å, 2/3 at 6.39 Å and 1/6 at 7.12 Å", "energy_meV_per_magnetic_atom": 19.9}, {"order": "spins opposed in 2/3 of the Eu–Eu pairs at 3.69 Å, 1/3 at 6.39 Å and 1/3 at 7.12 Å", "energy_meV_per_magnetic_atom": 38}]}, "ground_state": {"method": "r²SCAN", "program": "dft", "energy_above_hull_meV_per_atom": 10}, "notes_on_the_results": {"notes": ["By their coarse meshes of k-points, the list's energies can be several meV off.", "This is the lowest state found from six collinear starts. The list's distances and energies, per Eu, are from rougher runs with fewer k-points, on the structure relaxed from parallel spins. With the full k-points, and relaxed only where that promised a gain, the best other state lies 1.8 meV per Eu higher. The list leaves out further states, from +38 up."]}}